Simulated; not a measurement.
{"material": "amorphous SiO₂/largely crystalline HfO₂ with an oxide layer of 50% Ce and 50% In", "family": "dipole layers between amorphous silica and largely crystalline hafnia", "design": {"dopant": "Ce", "codopant": "In", "share": 50}, "added_cations_1e14_per_cm2": {"Ce": 3.63, "In": 3.63}, "method": "Learned potentials made this structure. NEP89 quenched the two films, and PET-MAD relaxed them, and then, with every mass set to 25 u, melted the middle of the stack at 5000 K, held it at 3200 K for 4.5 ps, cooled it to 1400 K in 9 ps and then to 100 K, and relaxed it. r²SCAN at 500 eV (PAW, Γ point, dipole correction) then relaxed it for up to 12 steps, towards 0.12 eV/Å. Atoms tagged 0 stayed where the potentials put them, and those tagged 2 moved as one body. The undoped stacks' and crystalline oxides' values were calculated beforehand in the DFT code, with the same PAW files. A threshold shift is the vacuum step of a blank, which is the same stack with a layer of HfO₂, less this stack's.", "check_against_measurements": "This method missed its check: for six elements, differences between mean shifts were 0.32 V off, where 0.25 was allowed and predicting no change gives 0.44. That supports a large change's direction, and not its size. The other quantities are unchecked. No measured shift was compared for Ce. No measured shift was compared for In.", "limits": "There is no silicon channel, gate metal or fixed charge, and the layer was put at the interface by hand. The potentials have no explicit long-range electrostatics. PET-MAD's energies favour large dipoles more than r²SCAN's do, so it probably exaggerates differences between layers. The slab's free faces can set its gap. The melt's height is fixed by an assumed volume for each oxide, which the added thickness mostly repeats.", "note": "This is one small glass. Its step scatters from glass to glass by 0.6 to 1.2 V, depending on the layer, so only the mean of many is a prediction. A state's shares are as the DFT code divides it among the atoms, and another division would give other shares.", "zero_of_the_shifts": "The blank only adds HfO₂ to HfO₂, which should shift nothing, yet its vacuum step lies 0.26 ± 0.05 V from that of the stack with no layer, for an unknown cause. So the zero of these shifts is unsure by about that much, and those from the blank were mostly more negative than the measured ones.", "threshold_shift_of_all_cells_V": {"mean": -0.339, "standard_error": 0.061, "cells": 121, "mean_from_the_stack_with_no_layer": -0.083}, "r2SCAN": {"vacuum_step_hafnia_less_silica_eV": -0.449, "slab_gap_eV": 1.557, "highest_filled_state_shares": {"O": 0.95, "Si": 0.0, "Hf": 0.04, "In": 0.0, "Ce": 0.01}, "lowest_empty_state_shares": {"O": 0.03, "Si": 0.0, "Hf": 0.0, "In": 0.0, "Ce": 0.97}, "threshold_shift_V": -0.325, "largest_force_left_eV_per_angstrom": 0.119, "dopants": {"Ce": {"effective_coordination_number": 4.56, "oxygen_bond_angstrom": 2.193, "share_of_its_oxygens_on_Si": 0.11, "share_of_its_oxygens_on_Hf": 0.68}, "In": {"effective_coordination_number": 4.9, "oxygen_bond_angstrom": 2.121, "share_of_its_oxygens_on_Si": 0.4, "share_of_its_oxygens_on_Hf": 0.6}}, "Si_O_Si_bridges": 43, "oxygens_on_one_Si": 10, "O_O_bonds": 0}, "structure_from_the_learned_potentials": {"cell_angstrom": [10.5, 10.5, 29.0], "elements": "O O O O O O Si O O O O Si O Si O O O O O O Si Si O O O Si O O Si Si O O Si O O O Si Si O O O Si O Si O Si O O O O O Si Si Si O O Si Si O Si O Si O Si O O O Si O O O Si O O O Hf O O O Hf Hf Hf O O O Hf Hf O O O O O O O O O O O Hf O O Hf O Hf O Hf O O Hf Hf O O Hf O O Hf Hf Hf O O O O O Hf Hf Hf O O O O O O Hf O O O Hf Hf O O Hf Hf O O In O O In Ce Ce O O O O O In O O Ce O O O O In Ce O", "tags": "1000110101101101010001000110101111010011010010111001100011011011001000101211222212112122121222211111122121122121211221122221211112122112111222121111111111111111111111", "positions_angstrom": [[1.447, 8.388, 12.892], [0.661, 9.747, 8.056], [6.392, 0.08, 5.792], [7.056, 6.276, 7.681], [9.375, 1.58, 11.794], [6.653, 4.659, 9.83], [3.548, 4.322, 8.303], [0.652, 3.272, 12.492], [1.014, 5.761, 5.433], [1.683, 9.466, 10.613], [3.931, 9.251, 12.9], [2.032, 4.522, 5.732], [2.826, 7.207, 11.044], [7.168, 9.695, 9.724], [0.21, 8.219, 5.938], [8.651, 2.215, 9.377], [8.786, 9.761, 6.781], [3.685, 5.444, 9.391], [6.623, 9.384, 8.206], [3.448, 2.837, 8.95], [7.683, 5.137, 8.612], [2.688, 8.999, 13.837], [4.848, 4.446, 7.334], [6.923, 8.059, 5.856], [3.56, 4.6, 5.08], [10.368, 6.11, 9.445], [5.045, 5.974, 11.512], [0.083, 6.417, 7.845], [1.497, 10.352, 9.314], [8.781, 2.547, 7.806], [7.132, 8.395, 10.673], [2.733, 4.617, 11.684], [0.613, 10.487, 15.069], [10.411, 1.071, 14.092], [0.452, 0.403, 5.678], [0.584, 5.976, 12.432], [10.4, 6.648, 6.235], [6.131, 1.59, 6.359], [0.626, 4.81, 10.124], [9.189, 8.289, 12.55], [1.228, 3.154, 5.283], [1.085, 4.649, 11.733], [7.602, 1.926, 6.918], [0.953, 1.858, 6.244], [0.297, 7.438, 10.256], [5.069, 4.354, 5.727], [8.784, 5.865, 9.568], [3.306, 10.081, 17.257], [6.098, 0.274, 10.222], [2.431, 1.623, 6.854], [10.278, 2.245, 7.298], [9.991, 2.31, 13.111], [9.491, 1.115, 10.27], [3.51, 1.493, 8.046], [5.62, 2.829, 5.407], [5.017, 1.381, 7.512], [7.708, 7.928, 12.121], [6.486, 5.259, 11.426], [8.871, 6.285, 5.748], [3.558, 5.807, 10.96], [0.552, 1.097, 9.802], [7.275, 6.494, 6.09], [7.532, 6.29, 12.059], [1.451, 8.003, 11.254], [2.263, 4.556, 7.344], [8.531, 4.134, 7.674], [8.711, 10.244, 9.875], [10.399, 9.663, 6.611], [6.222, 5.468, 5.335], [3.064, 0.186, 8.855], [0.467, 0.437, 16.63], [7.186, 9.444, 6.67], [0.402, 5.571, 15.187], [3.896, 10.207, 23.907], [3.733, 8.843, 19.599], [9.143, 6.126, 19.182], [9.133, 2.56, 21.906], [7.393, 7.767, 23.862], [7.398, 10.209, 23.91], [5.644, 3.808, 23.49], [10.183, 8.755, 17.437], [7.395, 1.149, 22.385], [2.765, 6.974, 17.577], [8.113, 1.697, 16.955], [3.894, 2.514, 23.857], [4.168, 8.183, 16.676], [3.899, 6.394, 22.384], [9.146, 0.03, 22.096], [1.197, 8.924, 18.878], [3.893, 4.957, 23.915], [0.388, 6.372, 20.287], [2.139, 2.554, 21.904], [0.399, 4.954, 23.92], [9.141, 7.808, 21.904], [5.648, 0.031, 22.092], [9.025, 8.051, 18.986], [10.258, 3.252, 19.21], [0.141, 8.918, 15.263], [9.894, 1.869, 17.747], [2.297, 1.955, 18.204], [2.167, 10.432, 14.527], [5.648, 9.059, 23.482], [5.641, 2.557, 21.902], [7.043, 7.943, 15.207], [7.394, 4.958, 23.919], [8.999, 4.677, 15.715], [6.972, 4.124, 15.528], [0.389, 2.512, 23.86], [9.143, 3.808, 23.494], [7.164, 10.458, 17.471], [5.647, 5.278, 22.1], [3.877, 1.266, 20.255], [7.396, 6.397, 22.39], [3.943, 6.432, 20.316], [7.385, 1.146, 20.276], [2.149, 9.056, 23.482], [0.399, 6.391, 22.387], [5.695, 2.056, 19.738], [5.402, 7.017, 17.997], [2.155, 7.803, 21.898], [7.388, 2.515, 23.862], [3.903, 7.764, 23.855], [9.147, 5.282, 22.107], [2.526, 10.451, 19.163], [3.895, 1.145, 22.382], [5.547, 7.743, 19.807], [2.06, 4.818, 18.922], [7.333, 6.516, 20.219], [0.892, 1.025, 20.148], [0.404, 7.762, 23.854], [5.536, 1.234, 17.888], [2.147, 5.276, 22.097], [9.146, 9.06, 23.487], [5.742, 3.844, 18.963], [9.196, 10.465, 18.444], [0.397, 10.203, 23.913], [2.198, 7.096, 19.539], [1.596, 2.979, 19.789], [8.224, 5.213, 17.568], [2.144, 0.028, 22.094], [0.394, 1.144, 22.387], [2.145, 3.807, 23.49], [3.785, 3.821, 16.459], [5.648, 7.806, 21.898], [5.387, 0.03, 13.185], [10.426, 3.46, 16.558], [5.818, 9.428, 16.183], [10.309, 7.195, 13.92], [5.592, 2.201, 10.853], [1.701, 5.095, 16.807], [3.006, 8.004, 15.059], [6.425, 3.887, 12.257], [6.872, 1.272, 12.614], [4.229, 1.62, 12.001], [6.65, 9.354, 19.182], [6.829, 2.747, 14.041], [5.24, 1.468, 14.838], [8.957, 3.237, 13.982], [5.795, 4.947, 17.19], [8.279, 8.988, 16.488], [8.478, 6.546, 14.942], [0.02, 6.705, 17.605], [6.735, 8.601, 13.318], [8.523, 9.614, 20.212], [3.824, 1.612, 16.408], [5.49, 6.828, 15.587]]}, "structure_after_r2SCAN": {"cell_angstrom": [10.5, 10.5, 29.0], "elements": "O O O O O O Si O O O O Si O Si O O O O O O Si Si O O O Si O O Si Si O O Si O O O Si Si O O O Si O Si O Si O O O O O Si Si Si O O Si Si O Si O Si O Si O O O Si O O O Si O O O Hf O O O Hf Hf Hf O O O Hf Hf O O O O O O O O O O O Hf O O Hf O Hf O Hf O O Hf Hf O O Hf O O Hf Hf Hf O O O O O Hf Hf Hf O O O O O O Hf O O O Hf Hf O O Hf Hf O O In O O In Ce Ce O O O O O In O O Ce O O O O In Ce O", "tags": "1000110101101101010001000110101111010011010010111001100011011011001000101211222212112122121222211111122121122121211221122221211112122112111222121111111111111111111111", "positions_angstrom": [[1.295, 8.325, 12.833], [0.661, 9.747, 8.056], [6.392, 0.08, 5.792], [7.056, 6.276, 7.681], [9.261, 1.492, 11.781], [6.629, 4.628, 9.794], [3.548, 4.322, 8.303], [0.569, 3.16, 12.452], [1.014, 5.761, 5.433], [1.726, 9.406, 10.57], [3.79, 9.12, 12.894], [2.032, 4.522, 5.732], [2.798, 7.127, 11.102], [7.129, 9.676, 9.725], [0.21, 8.219, 5.938], [8.658, 2.188, 9.364], [8.786, 9.761, 6.781], [3.663, 5.422, 9.413], [6.623, 9.384, 8.206], [3.448, 2.837, 8.95], [7.683, 5.137, 8.612], [2.528, 8.872, 13.806], [4.848, 4.446, 7.334], [6.923, 8.059, 5.856], [3.56, 4.6, 5.08], [10.358, 6.069, 9.43], [4.985, 5.796, 11.575], [0.083, 6.417, 7.845], [1.497, 10.339, 9.314], [8.781, 2.547, 7.806], [7.04, 8.356, 10.638], [2.65, 4.52, 11.675], [0.442, 10.35, 15.041], [10.316, 0.978, 14.063], [0.452, 0.403, 5.678], [0.464, 5.85, 12.398], [10.4, 6.648, 6.235], [6.131, 1.59, 6.359], [0.593, 4.74, 10.075], [9.074, 8.228, 12.498], [1.228, 3.154, 5.283], [0.998, 4.544, 11.7], [7.602, 1.926, 6.918], [0.953, 1.858, 6.244], [0.294, 7.389, 10.242], [5.069, 4.354, 5.727], [8.772, 5.86, 9.57], [3.047, 9.886, 17.138], [6.068, 0.276, 10.185], [2.431, 1.623, 6.854], [10.278, 2.245, 7.298], [9.894, 2.219, 13.086], [9.449, 1.064, 10.258], [3.51, 1.493, 8.046], [5.62, 2.829, 5.407], [5.017, 1.381, 7.512], [7.601, 7.853, 12.076], [6.45, 5.142, 11.405], [8.871, 6.285, 5.748], [3.503, 5.715, 10.996], [0.528, 1.047, 9.844], [7.275, 6.494, 6.09], [7.464, 6.215, 12.006], [1.438, 7.967, 11.219], [2.263, 4.556, 7.344], [8.531, 4.134, 7.674], [8.678, 10.195, 9.856], [10.399, 9.663, 6.611], [6.222, 5.468, 5.335], [3.064, 0.186, 8.855], [0.27, 0.305, 16.592], [7.186, 9.444, 6.67], [0.202, 5.4, 15.082], [3.591, 10.002, 23.786], [3.466, 8.648, 19.445], [8.848, 5.91, 19.122], [8.827, 2.355, 21.785], [7.087, 7.562, 23.741], [7.093, 10.004, 23.789], [5.338, 3.603, 23.369], [9.91, 8.524, 17.348], [7.09, 0.944, 22.264], [2.517, 6.756, 17.453], [7.869, 1.505, 16.825], [3.588, 2.309, 23.736], [3.921, 8.0, 16.612], [3.593, 6.189, 22.263], [8.84, -0.175, 21.975], [0.924, 8.708, 18.758], [3.587, 4.752, 23.794], [0.102, 6.168, 20.177], [1.833, 2.349, 21.784], [0.093, 4.749, 23.799], [8.835, 7.603, 21.783], [5.342, -0.174, 21.972], [8.75, 7.83, 18.873], [10.011, 3.082, 19.134], [-0.056, 8.788, 15.199], [9.632, 1.682, 17.69], [2.094, 1.804, 18.081], [2.01, 10.29, 14.522], [5.342, 8.854, 23.361], [5.336, 2.352, 21.781], [6.801, 7.753, 15.127], [7.088, 4.754, 23.798], [8.802, 4.569, 15.665], [6.793, 4.028, 15.415], [0.083, 2.307, 23.739], [8.837, 3.604, 23.373], [6.898, 10.276, 17.354], [5.342, 5.073, 21.979], [3.57, 1.07, 20.134], [7.09, 6.192, 22.269], [3.658, 6.242, 20.196], [7.082, 0.948, 20.143], [1.844, 8.851, 23.362], [0.094, 6.186, 22.266], [5.395, 1.866, 19.636], [5.155, 6.822, 17.892], [1.849, 7.598, 21.777], [7.082, 2.311, 23.742], [3.597, 7.56, 23.734], [8.841, 5.077, 21.987], [2.251, 10.248, 19.015], [3.59, 0.94, 22.261], [5.261, 7.549, 19.708], [1.807, 4.634, 18.83], [7.033, 6.315, 20.108], [0.62, 0.835, 19.968], [0.098, 7.557, 23.733], [5.258, 1.027, 17.79], [1.842, 5.071, 21.976], [8.841, 8.856, 23.367], [5.47, 3.641, 18.857], [8.929, 10.265, 18.34], [0.091, 9.998, 23.792], [1.906, 6.873, 19.415], [1.363, 2.79, 19.69], [7.934, 5.033, 17.496], [1.838, -0.177, 21.973], [0.089, 0.939, 22.266], [1.839, 3.603, 23.369], [3.577, 3.648, 16.363], [5.343, 7.602, 21.777], [5.234, -0.097, 13.209], [10.182, 3.304, 16.508], [5.558, 9.241, 16.062], [10.141, 7.067, 13.844], [5.431, 2.125, 10.902], [1.475, 4.891, 16.7], [2.794, 7.823, 14.983], [6.444, 3.75, 12.208], [6.741, 1.103, 12.612], [4.069, 1.454, 12.009], [6.373, 9.145, 19.047], [6.739, 2.561, 14.033], [5.098, 1.338, 14.822], [8.85, 3.136, 13.941], [5.552, 4.78, 17.082], [8.022, 8.807, 16.391], [8.294, 6.427, 14.871], [-0.248, 6.47, 17.496], [6.584, 8.466, 13.254], [8.228, 9.401, 20.093], [3.583, 1.448, 16.324], [5.253, 6.615, 15.5]]}, "run_times": ["melt and quench of 2 cells with the learned potential PET-MAD, 64 runs (166 atoms): 2,064 to 6,425 s each on 4 vCPUs (AMD EPYC, Intel Xeon).", "r²SCAN relaxation, 127 runs (166 atoms): 439 to 4,465 s each on 16 vCPUs (AMD EPYC, Intel Xeon).", "HSE06 single point, 4 runs (166 atoms): 802 to 1,595 s each on 16 vCPUs (AMD EPYC, Intel Xeon).", "r²SCAN relaxation, with no result as it passed its time limit: 21,604 s on 16 vCPUs (AMD EPYC)."]}